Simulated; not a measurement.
{"material": "Au₄Al with Pt on 6 of 16 Au sites and Pb on 2 of 4 Al sites", "family": "alloyed compounds of solder joints and wire bonds", "design": {"compound": "Au4Al", "pad_additive": "Pt", "pad_percent": 40, "solder_additive": "Pb", "solder_percent": 50}, "formula": "Au5Pt3AlPb", "started_from": "a measured structure of the plain compound (Büchler and Range, Journal of the Less-Common Metals 161, 347, 1990; Crystallography Open Database 1523317)", "space_group_of_that_start": "P2_13", "method": "r²SCAN, at 0 K, with the cell and atoms relaxed and without spin–orbit coupling", "check_against_measurements": {"summary": "For plain compounds the change of volume passed its check against diffraction, where differences between two missed by 1.6 percentage points (root mean square, 106 crystals), or 2.1 for those of Fe and Co (19). So did an additive's effect on it in alloys without Fe or Co, missing by 0.8 in 10 series. The heat was compared with calorimetry on 52 crystals, and on 11 additions, whose effects it missed by 3.7 kJ for each mole of atoms, against a bar of 2.5, and the energy above rivals is unchecked.", "properties": {"change of volume": {"bar": "missed, with an error in an additive's effect of 1.01 percentage points in alloys with Fe or Co, the only ones that missed, against a bar of 1 and 1.7 for predicting no change", "least_change_taken_as_resolved": "2.2 percentage points"}, "heat of reaction": {"bar": "missed, with an error in a change of 11 kJ for each mole of atoms, against a bar of 8 and 27 for predicting no change", "least_change_taken_as_resolved": "11.1 kJ/mol of atoms"}}}, "warnings": "The compound is in the lowest of the ordered structures that were tried, which isn't always the one that is known, and it may form only when hot or under pressure. Most measured compounds of Cu, Ni, Fe and Co give out more heat than is calculated, so a positive heat needn't mean that one doesn't form. The rivals are the elements and a list of binary compounds, calculated in the same way, with no solid solutions or ternary compounds. Phonons aren't tested.", "volume_change_on_forming_from_the_solid_elements_percent": 0.69, "heat_of_formation_kJ_per_mole_of_atoms": -16.52, "energy_above_its_rivals_kJ_per_mole_of_atoms": 15.59, "rivals_lowest_mixture_by_shares_of_the_atoms": {"Au": 0.5, "Pt2Al": 0.3, "PtPb": 0.2}, "largest_move_of_an_atom_on_relaxing_angstrom": 1.03, "largest_strain_of_the_cells_shape_percent": 13.7, "passes_the_test_of_stability": false, "test_of_stability": "On relaxing, no atom moves by over 0.6 Å and the cell's shape strains by at most 12%. The crystal also lies at most 5 kJ for each mole of atoms above its rivals, or, if the compound without additives already lies above its own rivals, at most 5 kJ more than that.", "volume_cubic_angstrom_per_atom": 18.189, "density_g_per_cm3": 16.472, "structure_before_relaxing": {"cell_angstrom": [[7.1089, 0.0, 0.0], [0.0, 7.1089, 0.0], [0.0, 0.0, 7.1089]], "symbols": ["Pt", "Pt", "Pt", "Pt", "Au", "Au", "Au", "Au", "Au", "Au", "Au", "Pt", "Au", "Pt", "Au", "Au", "Pb", "Al", "Al", "Pb"], "fractional_positions": [[0.0673, 0.0673, 0.0673], [0.4327, 0.9327, 0.5673], [0.5673, 0.4327, 0.9327], [0.9327, 0.5673, 0.4327], [0.0375, 0.8672, 0.7007], [0.4625, 0.1328, 0.2007], [0.5375, 0.6328, 0.2993], [0.9625, 0.3672, 0.7993], [0.7007, 0.0375, 0.8672], [0.2007, 0.4625, 0.1328], [0.2993, 0.5375, 0.6328], [0.7993, 0.9625, 0.3672], [0.8672, 0.7007, 0.0375], [0.1328, 0.2007, 0.4625], [0.6328, 0.2993, 0.5375], [0.3672, 0.7993, 0.9625], [0.6903, 0.6903, 0.6903], [0.8097, 0.3097, 0.1903], [0.1903, 0.8097, 0.3097], [0.3097, 0.1903, 0.8097]]}, "structure_after_relaxing": {"cell_angstrom": [[6.6817, 0.1442, 0.1741], [0.1443, 6.7363, 0.0333], [0.177, 0.0434, 8.0908]], "symbols": ["Pt", "Pt", "Pt", "Pt", "Au", "Au", "Au", "Au", "Au", "Au", "Au", "Pt", "Au", "Pt", "Au", "Au", "Pb", "Al", "Al", "Pb"], "fractional_positions": [[0.10741, 0.04926, 0.10029], [0.43073, 0.92245, 0.53743], [0.61269, 0.42983, 1.00211], [0.90835, 0.57039, 0.4106], [0.04281, 0.91852, 0.68363], [0.48998, 0.09014, 0.19641], [0.53644, 0.68402, 0.26824], [0.8897, 0.32541, 0.69619], [0.76385, 0.05452, 0.92694], [0.22836, 0.45176, 0.16733], [0.2456, 0.55101, 0.60534], [0.80598, 0.98057, 0.39506], [0.89986, 0.70149, 0.07356], [0.14477, 0.20741, 0.42867], [0.56448, 0.31833, 0.47675], [0.29094, 0.72659, 0.91876], [0.68036, 0.69677, 0.73243], [0.84764, 0.29629, 0.21402], [0.16437, 0.82771, 0.34557], [0.3451, 0.19676, 0.82027]]}, "additives_sites": "One ordered arrangement, the lowest that the learned potential PET-MAD found on relaxing candidates. It also gave the starting volume.", "run_times": ["search of arrangements with the learned potential PET-MAD (20 atoms): 126 s on 16 vCPUs (AMD EPYC).", "r²SCAN relaxation of the cell, 4 runs (20 atoms): 2,355 to 5,088 s each on 16 vCPUs (Intel Xeon).", "r²SCAN bands in the DFT code (20 atoms): 279 s on 16 vCPUs (Intel Xeon)."]}